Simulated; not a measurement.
{"formula": "PtBe5", "space_group": "F-43m", "property": "spin–orbit splittings at the band edges", "method": {"name": "r²SCAN with spin–orbit coupling", "program": "dft", "known_error": "In our tests on 11 semiconductors with no atom heavier than tellurium, r²SCAN's split-off energies were typically 5% under the measured ones (in Carrier and Wei, arXiv:cond-mat/0403409), while its gaps are usually too narrow, and its spin splittings have had only one test against measurement (Sakano et al., arXiv:1205.3005)."}, "notes": ["The bands, and so the gap, were made self-consistent with spin–orbit coupling, with no atom moved.", "Coordinates of k are in the reciprocal axes of the conventional cell.", "The remaining notes are on the crystal's structure and ground state.", "In an intermetallic compound, boride, carbide or silicide of a transition metal, the gap in r²SCAN can be too wide as well as too narrow."], "structure": {"cell": {"a": 5.961}, "sites": [["Pt", "4a", 0, 0, 0], ["Be", "4c", 0.25, 0.25, 0.25], ["Be", "16e", 0.6245, 0.6245, 0.6245]], "relaxed_in": "r²SCAN", "starting_structure": "a calculated one from the Materials Project"}, "values": {"r²SCAN_gap_without_the_coupling_eV": 0.12, "r²SCAN_gap_with_the_coupling_eV": 0.08, "valence_top_at": "near k = (0.28, 0.28, 0)", "conduction_bottom_at": "W", "valence_spin_splitting_meV": 40, "conduction_spin_splitting_meV": 210}, "ground_state": {"method": "r²SCAN", "program": "dft", "energy_above_hull_meV_per_atom": 0, "magnetic_order": "none"}, "notes_on_the_results": {"notes": ["Without the coupling, neither edge is a threefold level that lies clear of the other bands, so no split-off energy is given.", "Spins at the valence edge: the band's two branches lie 40 meV apart. The edge is a valley away from the k-points at which time reversal makes them meet, so it has no linear coefficient.", "Spins at the conduction edge: the band's two branches lie 207 meV apart. The edge is a valley away from the k-points at which time reversal makes them meet, so it has no linear coefficient. Of such points the band comes nearest to the edge at X, 92 meV higher, near which its branches part by 2αk, with α of 0.17 eV Å across [1 0 0] and next to nothing along it."]}, "run_times": {"this_property": ["r²SCAN+SOC single point with band energies (6 atoms, 7×7×7 k-mesh, with a search for the band edges over many further k-points): 14 s on 4 vCPUs (AMD EPYC)."]}}